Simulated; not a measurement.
{"formula": "VOF3", "space_group": "Pna2_1", "property": "band gap", "method": {"name": "HSE06, without phonons or spin–orbit coupling, but for the values that name the coupling", "program": "dft"}, "notes": ["HSE06's band edges were sought on its k-mesh, at points where the ground state's bands lie at or near their edges, and where its own levels pointed to a narrower gap. So a place that symmetry doesn't fix is usually taken from those bands, and is only rough.", "Coordinates of k are in the reciprocal axes of the conventional cell."], "caution": "The crystal's structure or ground state is in some doubt; see the notes after the results.", "values": {"band_gap_eV": 5.11, "gap_type": "indirect", "valence_top_at": "near k = (0.33, 0.5, 0.28)", "conduction_bottom_at": "near k = (0, 0.18, 0)", "least_direct_gap_eV": 5.14, "least_direct_gap_at": "zone-boundary point k = (0, 0.5, 0.5)", "band_gap_with_spin_orbit_eV": 5.1}, "structure": {"cell": {"a": 9.281, "b": 5.577, "c": 4.804}, "sites": [["V", "4a", 0.2339, 0.0294, 0], ["O", "4a", 0.1763, 0.2357, 0.1933], ["F", "4a", 0.0862, 0.5071, 0.5906], ["F", "4a", 0.0976, -0.0049, 0.754], ["F", "4a", 0.1855, 0.7606, 0.2052]], "relaxed_in": "r²SCAN+rVV10", "starting_structure": "a calculated one from the Materials Project"}, "ground_state": {"method": "r²SCAN+rVV10", "program": "dft", "energy_above_hull_meV_per_atom": 39, "band_gap_eV": 3.59, "magnetic_order": "none"}, "notes_on_the_results": {"notes": ["The gap with spin–orbit coupling is HSE06's, less the 0.01 eV that the coupling takes from the gap in r²SCAN on this structure.", "The remaining notes are on the crystal's structure and ground state.", "The crystal's relaxation moved far from the starting structure.", "The crystal lies 39 meV per atom above another structure of this formula, one from our own calculations in space group P2_1/c.", "Another structure of this formula, one from the Materials Project in space group P2_1/c, lies 22 meV per atom below the crystal."], "on_the_method": {"known_error": "In our tests on 35 oxides of early transition metals to which it gave over 4 eV, HSE06's gap was always wider than the measured one, mostly an edge of absorption, by 1.0 eV on average."}}, "run_times": {"this_property": ["HSE06 single point with band energies (20 atoms, 24 k-points, bands at 8 k-points): 36 s on 16 vCPUs (Intel Xeon).", "r²SCAN single point, 2 runs (20 atoms): 19 s (36 k-points) and 44 s (150 k-points) on 4 vCPUs (Intel Xeon).", "r²SCAN single point with band energies (20 atoms, 36 k-points, bands at 72 k-points): 14 s on 16 vCPUs (Intel Xeon).", "r²SCAN single point with band energies (20 atoms, 36 k-points, bands at 34 k-points): 44 s on 4 vCPUs (Intel Xeon).", "r²SCAN+SOC single point with band energies (20 atoms, 36 k-points, with a search for the band edges over many further k-points): 60 s on 16 vCPUs (Intel Xeon).", "Together these used 36 vCPU-minutes.", "Of these, the runs added for a study of the band edges with spin–orbit coupling (methods run: r²SCAN, r²SCAN+SOC) used 27 vCPU-minutes.", "A calculation may also rest on runs that weren't added for it."]}}